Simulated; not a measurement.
{"formula": "GaAl(BO3)2", "space_group": "R-3", "property": "band gap", "method": {"name": "HSE06, without phonons or spin–orbit coupling, but for the values that name the coupling", "program": "dft"}, "values": {"band_gap_eV": 7.06, "gap_type": "direct", "valence_top_at": "Γ", "conduction_bottom_at": "Γ", "least_direct_gap_eV": 7.06, "band_gap_with_spin_orbit_eV": 7.05}, "structure": {"cell": {"a": 4.519, "c": 13.97}, "sites": [["Ga", "3a", 0, 0, 0], ["Al", "3b", 0, 0, 0.5], ["B", "6c", 0, 0, 0.2482], ["O", "18f", 0.0094, 0.3092, 0.2482]], "relaxed_in": "r²SCAN", "starting_structure": "a calculated one from the Alexandria database"}, "ground_state": {"method": "r²SCAN", "program": "dft", "energy_above_hull_meV_per_atom": 0, "band_gap_eV": 5.86, "magnetic_order": "none"}, "notes_on_the_results": {"notes": ["The gap with spin–orbit coupling is HSE06's, less the 0.01 eV that the coupling takes from the gap in r²SCAN on this structure."], "on_the_method": {"known_error": "In our tests on 19 crystals other than halides to which it gave over 6 eV, HSE06 missed the measured gap, mostly an edge of absorption, by 0.65 eV on average, and was usually too narrow."}}, "run_times": {"this_property": ["HSE06 single point (10 atoms, 4×4×4 k-mesh): 7 s on 16 vCPUs (AMD EPYC).", "r²SCAN+SOC single point with band energies (10 atoms, 100 k-points, with a search for the band edges over many further k-points): 5 s on 16 vCPUs (AMD EPYC).", "Together these used 3.2 vCPU-minutes.", "Of these, the runs added for a study of the band edges with spin–orbit coupling (methods run: r²SCAN+SOC) used 80 vCPU-seconds.", "A calculation may also rest on runs that weren't added for it."]}}